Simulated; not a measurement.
{"formula": "C22H18CuN10O14S4", "space_group": "P-1", "property": "band gap", "method": {"name": "HSE06, without phonons or spin–orbit coupling", "program": "dft", "known_error": "In our tests on nine magnetic oxides of copper, HSE06's gap was always wider than the measured one, by 1.4 eV on average."}, "notes": ["HSE06's band edges were sought on its k-mesh, at points where the ground state's bands lie at or near their edges, and where its own levels pointed to a narrower gap. So a place that symmetry doesn't fix is usually taken from those bands, and is only rough.", "Excitations within a partly filled d shell can absorb light far below this gap.", "Coordinates of k are in the reciprocal axes of the conventional cell.", "The remaining notes are on the crystal's structure and ground state.", "r²SCAN+rVV10 can choose the wrong magnetic order, or give one to a crystal that really has none."], "caution": "The crystal's structure or ground state is in some doubt; see the notes after the results.", "structure": {"cell": {"a": 8.105, "b": 9.682, "c": 10.518, "alpha": 110.34, "beta": 100.06, "gamma": 99.56}, "sites": [["Cu", "1a", 0, 0, 0], ["C", "2i", 0.0411, 0.4545, 0.7845], ["C", "2i", 0.0738, 0.2835, 0.9566], ["C", "2i", 0.0779, 0.7496, 0.1544], ["C", "2i", 0.0908, 0.669, 0.2397], ["C", "2i", 0.1093, 0.1784, 0.4189], ["C", "2i", 0.1567, 0.9614, 0.7574], ["C", "2i", 0.1883, 0.4994, 0.8935], ["C", "2i", 0.2042, 0.4142, 0.9734], ["C", "2i", 0.3348, 0.0383, 0.8443], ["C", "2i", 0.4602, 0.2959, 0.501], ["C", "2i", 0.4832, 0.4205, 0.4443], ["O", "2i", 0.0966, 0.2131, 0.0366], ["O", "2i", 0.1076, 0.5013, 0.398], ["O", "2i", 0.1462, 0.6473, 0.7197], ["O", "2i", 0.2466, 0.9091, 0.0821], ["O", "2i", 0.3397, 0.9118, 0.2894], ["O", "2i", 0.4291, 0.602, 0.1404], ["O", "2i", 0.4244, 0.3687, 0.1131], ["N", "2i", 0.0219, 0.9339, 0.8057], ["N", "2i", 0.0255, 0.5396, 0.6957], ["N", "2i", 0.1291, 0.1462, 0.2922], ["N", "2i", 0.231, 0.8651, 0.1776], ["N", "2i", 0.363, 0.4637, 0.0835], ["H", "2i", 0.2063, 0.7009, 0.3225], ["H", "2i", 0.2901, 0.5971, 0.9119], ["H", "2i", 0.3346, 0.0873, 0.9544], ["H", "2i", 0.3929, 0.1277, 0.8134], ["H", "2i", 0.4155, 0.957, 0.8303], ["H", "2i", 0.3704, 0.3981, 0.3596], ["H", "2i", 0.4065, 0.5894, 0.6027], ["H", "2i", 0.4531, 0.1848, 0.4225], ["H", "2i", 0.4346, 0.679, 0.4077], ["S", "2i", 0.1018, 0.8905, 0.5772], ["S", "2i", 0.2712, 0.2731, 0.5715]], "relaxed_in": "r²SCAN+rVV10", "starting_structure": "a measured one from the Crystallography Open Database"}, "values": {"band_gap_eV": 2.58, "gap_type": "direct", "valence_top_at": "near k = (0.03, 0.44, −0.22)", "conduction_bottom_at": "near k = (0.03, 0.44, −0.22)", "least_direct_gap_eV": 2.58, "sizes_of_the_largest_moments_within_atomic_spheres_μB": {"Cu": 0.74}}, "ground_state": {"method": "r²SCAN+rVV10", "program": "dft", "energy_above_hull_meV_per_atom": 519, "band_gap_eV": 1.51, "magnetic_order": "ferromagnetic", "kind_of_order_is_decided_in_this_method": false}, "notes_on_the_results": {"notes": ["Both edges belong to the minority spin.", "The valence bands are as high at the zone-boundary point k = (0, 0.5, −0.5), to within 0.01 eV.", "The remaining notes are on the crystal's structure and ground state.", "Its volume ends 7% smaller than in the measured structure from which it began. The calculation leaves out thermal and zero-point expansion.", "The magnetic order is undecided, since the lowest states are too close to rank with confidence. The spins lie 8.1 Å or more apart and hardly couple, so they would be paramagnetic at all but the lowest temperatures."]}, "run_times": {"this_property": ["HSE06 single point with band energies (69 atoms, 12 k-points, bands at 7 k-points, spin-polarised): 86 s on 32 vCPUs (AMD EPYC)."]}}